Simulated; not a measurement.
{"formula": "Ga4SnSe7", "space_group": "Pc", "property": "the gap in a hybrid made for molecules, with unscreened exchange at long range", "method": {"name": "a long-range corrected hybrid, starting from the crystal as relaxed in r²SCAN+rVV10", "program": "dft", "settings": {"hybrid": "CAM-B3LYP"}, "run_in": "CAM-B3LYP", "as_run": ["The DFT code calculated the crystal as relaxed in r²SCAN+rVV10, with no atom moved, in CAM-B3LYP, which has 19% exact exchange at short range and 65% at long range, with parameters fitted to molecules."], "in_general": "CAM-B3LYP (Yanai et al., 2004) and LC-ωPBE (Vydrov and Scuseria, 2006) lack a crystal's screening. Spin–orbit coupling and zero-point motion are left out. Allowing for those, in our tests CAM-B3LYP's gaps were 1 to 3 eV too wide in semiconductors and main-group oxides, and LC-ωPBE's 4 to 5, reaching 5 and 7 with partly filled d shells. CAM-B3LYP was within about 1 eV in alkali halides and alkaline-earth fluorides. The DFT code gives the levels and the moments. Our own scripts find the band edges, taking levels between the k-mesh's points from a like hybrid of shorter range."}, "notes": ["The DFT code calculated the crystal as relaxed in r²SCAN+rVV10, with no atom moved, in CAM-B3LYP, which has 19% exact exchange at short range and 65% at long range, with parameters fitted to molecules."], "values": {"band_gap_by_CAM-B3LYP_in_eV": 5.15}, "structure": {"cell": {"a": 7.592, "b": 6.676, "c": 13.044, "beta": 106.78}, "sites": [["Ga", "2a", 0, 0.0614, 0], ["Ga", "2a", 0.2489, 0.4238, 0.5076], ["Ga", "2a", 0.3726, 0.2476, 0.2429], ["Ga", "2a", 0.5031, 0.073, 0.0028], ["Sn", "2a", 0.847, 0.3685, 0.1936], ["Se", "2a", 0.0909, 0.0583, 0.194], ["Se", "2a", 0.2115, 0.2444, 0.9232], ["Se", "2a", 0.3727, 0.413, 0.695], ["Se", "2a", 0.487, 0.2683, 0.4393], ["Se", "2a", 0.6096, 0.0537, 0.1965], ["Se", "2a", 0.7293, 0.2676, 0.9535], ["Se", "2a", 0.9539, 0.2745, 0.4344]], "relaxed_in": "r²SCAN+rVV10", "starting_structure": "a measured one from the Crystallography Open Database"}, "notes_on_the_results": {"notes": ["Band gap (CAM-B3LYP): 5.15 eV, indirect, from the zone-boundary point k = (0.5, 0, 0) to Γ. The least direct gap is 5.26 eV, at Γ. r²SCAN+rVV10's own gap is 2.14 eV, and its least direct gap is 2.21 eV. Here k is in the reciprocal axes of the conventional cell."]}, "run_times": {"this_calculation": ["CAM-B3LYP single point (24 atoms, 18 k-points): 4.2 min on 32 vCPUs (AMD EPYC).", "The DFT code, double-range-separated hybrid single point with band energies (24 atoms, 18 k-points, bands at 8 k-points): 5.9 min on 32 vCPUs (Intel Xeon).", "Together these used 5.4 vCPU-hours."]}}